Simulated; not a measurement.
{"formula": "La2InGe2", "space_group": "P4/mbm", "property": "electron–phonon coupling and superconductivity", "method": {"name": "Harmonic phonons and their coupling to the electrons by linear response in r²SCAN, without spin–orbit coupling, and then the isotropic Eliashberg equations, with an assumed μ* of 0.13, the conventional value (arXiv:cond-mat/9604124), which we take at the phonons' root mean square energy", "program": "dft", "known_error": "In our tests on 39 superconductors it gave 0.3 to 5.5 times the measured transition temperature, and typically 1.3 times, on 20 its λ was typically 1.5 times the value inferred from experiment, and a few metals that hardly superconduct, or don't, got transitions of up to 12 K."}, "notes": ["The mesh of phonons stands for a supercell 14 Å wide. The electrons' smearing of 0.4 eV, with which the phonons were calculated, can hide a weak charge-density wave. For the sums over the Fermi surface, the phonons and their coupling were interpolated onto a much denser mesh.", "Our own script gets the gap at 0 K, which is Δ and not 2Δ, from the isotropic transition by Mitrović's fit, the coherence length from that gap, and the penetration depth from λ and the plasma energy, as means over directions for a crystal without defects."], "caution": "The crystal's structure or ground state is in some doubt; see the notes after the results.", "values": {"electron_phonon_coupling_lambda": 0.52, "lambda_by_the_element_that_moves": {"La": 0.21, "In": 0.12, "Ge": 0.2}, "three_lowest_branches_share_of_lambda_percent": 19, "most_strongly_coupled_share_of_the_zone_that_gives_half_of_lambda_percent": 44, "superconducting_temperature_K": 1.0, "superconducting_temperature_at_other_mu_star_K": {"0.10": 1.7, "0.16": 0.55}, "superconducting_temperature_anisotropic_K": 1.2, "superconducting_temperature_by_mcmillans_formula_K": 1.2, "superconducting_temperature_by_allen_and_dynes_formula_K": 1.2, "superconducting_gap_meV": 0.15, "gap_spread_percent": 59, "london_penetration_depth_nm": 77, "coherence_length_nm": 410, "sommerfeld_coefficient_with_phonon_enhancement_mJ_per_K2_per_mol_of_formula_units": 8.4, "states_of_both_spins_at_fermi_level_per_eV_per_atom": 0.47, "plasma_energy_eV": 3.2, "root_mean_square_fermi_speed_1e6_m_per_s": 0.47, "coupling_weighted_logarithmic_mean_phonon_energy_meV": 11, "coupling_weighted_root_mean_square_phonon_energy_meV": 13, "lambda_times_mean_square_phonon_energy_meV2": 90, "phonon_energy_below_which_half_of_lambda_lies_meV": 11, "highest_phonon_energy_meV": 27}, "structure": {"cell": {"a": 7.727, "c": 4.446}, "sites": [["La", "4g", 0.181, 0.681, 0], ["In", "2b", 0, 0, 0.5], ["Ge", "4h", 0.3849, 0.8849, 0.5]], "relaxed_in": "r²SCAN", "starting_structure": "a calculated one from the Materials Project"}, "ground_state": {"method": "r²SCAN", "program": "dft", "energy_above_hull_meV_per_atom": 0, "magnetic_order": "none"}, "notes_on_the_results": {"notes": ["The anisotropic transition temperature is from equations that let the gap vary over the Fermi surface, and follow the density of states away from the Fermi level. At a quarter of that temperature, the middle 90% of the states at the Fermi level have gaps of 0.13 to 0.23 meV, a spread of 59% of their mean.", "With an eighth of the points on the mesh for the Fermi surface, λ comes out 5% higher, and the transition 0.3 K higher. The full mesh's density of states is within 3% of the converged one. The phonons' own mesh wasn't refined. At q = (0.5, 0, 0) and q = (0.5, 0, 0.5) in the reciprocal axes of the cell that is given, where a distortion would double the primitive cell, the phonons are merely interpolated, so an instability there could be missed.", "The remaining notes are on the crystal's structure and ground state.", "Learned potentials relaxed some other structures of this formula and put them higher, and DFT didn't calculate them, so one may still be lower."]}, "run_times": {"this_property": ["r²SCAN single point, 2 runs (10 atoms): 11 s (45 k-points) and 23 s (350 k-points) on 4 vCPUs (AMD EPYC).", "r²SCAN relaxation (10 atoms, 160 k-points, 2 steps): 8 s on 16 vCPUs (AMD EPYC).", "r²SCAN DFPT electron–phonon coupling with its ground state, Boltzmann resistivity and Eliashberg equations (10 atoms, 64 k-points, 8-point q-mesh, 1,728-point fine k- and q-mesh): 29 min on 60 vCPUs (Intel Xeon).", "Together these used 29 vCPU-hours."]}}